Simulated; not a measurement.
{"formula": "Sr3SiCl2", "space_group": "Immm", "property": "electric field gradients and quadrupole couplings", "method": {"name": "r²SCAN+rVV10", "program": "dft", "known_error": "In our tests on 74 crystals, 83 quadrupole couplings of various elements lay typically 10% from the measured ones, and within 25% four times in five, though small ones can be far off."}, "notes": ["The gradients are for atoms at rest. Vzz is the tensor's principal value of largest size. A coupling is the size of eQVzz/h, for the isotope's tabulated quadrupole moment Q (Stone, IAEA, INDC(NDS)-0833, 2021). A site's number counts its element's sites in the structure's order."], "caution": "Some of these results are doubtful; see the notes after them.", "structure": {"cell": {"a": 4.531, "b": 6.138, "c": 13.209}, "sites": [["Sr", "2a", 0, 0, 0], ["Sr", "4i", 0, 0, 0.3466], ["Si", "2d", 0.5, 0, 0.5], ["Cl", "4j", 0.5, 0, 0.1732]], "relaxed_in": "r²SCAN+rVV10", "starting_structure": "a calculated one, made by putting other elements into a structure from the Materials Project or the Crystallography Open Database and relaxing it with the learned potential PET-OMat"}, "values": {"sites": {"Sr1": {"Vzz_1e21_V_per_m2": -17.3, "asymmetry": 0.03, "isotope": "87Sr", "quadrupole_coupling_size_MHz": 127, "highest_NQR_line_MHz": 21.2}, "Sr2": {"Vzz_1e21_V_per_m2": -6.06, "asymmetry": 0.81, "isotope": "87Sr", "quadrupole_coupling_size_MHz": 44.7, "highest_NQR_line_MHz": 7.04}, "Si": {"Vzz_1e21_V_per_m2": -1.41, "asymmetry": 0.47}, "Cl": {"Vzz_1e21_V_per_m2": 1.22, "asymmetry": 0.39, "Vzz_axis": "along a", "isotope": "35Cl", "quadrupole_coupling_size_MHz": 2.41, "highest_NQR_line_MHz": 1.24}}}, "ground_state": {"method": "r²SCAN+rVV10", "program": "dft", "energy_above_hull_meV_per_atom": 32, "magnetic_order": "none"}, "notes_on_the_results": {"notes": ["By Löwdin's projections, Cl's p orbital along the axis of Vzz holds 1.81 electrons, and the two across it 1.82 each on average. These counts move charge from anions to cations, so they compare only between sites with like neighbours, and to about 0.03 electron. In our tests an imbalance of under 0.2 electron followed the gradient poorly.", "Where the asymmetry is near 1, Vzz's sign and axis say little.", "The remaining notes are on the crystal's structure and ground state.", "In r²SCAN+rVV10, a gap as narrow as this crystal's is often half the real one, or less."]}, "run_times": {"this_property": ["r²SCAN+rVV10 single point with electric field gradients, 2 runs (6 atoms): 9 s (1,125 k-points) and 13 s (2,560 k-points) on 16 vCPUs (Intel Xeon).", "r²SCAN+rVV10 single point (6 atoms, 480 k-points): 20 s on 4 vCPUs (Intel Xeon).", "Together these used 7.2 vCPU-minutes."]}}